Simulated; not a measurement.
{"formula": "CrCoRuAl", "space_group": "F-43m", "property": "altermagnetism and spin splitting", "method": {"name": "r²SCAN", "program": "dft", "known_error": "Its classing of a given order agreed with a second analysis for all 137 antiferromagnets in our tests, so it is as sure as the calculated order and structure."}, "notes": ["The remaining notes are on the crystal's structure and ground state.", "r²SCAN puts the magnetic metals Cr, Fe and Co too low in energy beside many of their compounds, so one that has been made can seem unstable, most of all where that element is among its competing phases.", "r²SCAN can choose the wrong magnetic order, or give one to a crystal that really has none."], "caution": "The crystal's structure or ground state is in some doubt; see the notes after the results.", "values": {"is_altermagnet": false, "largest_spin_moment_within_a_sphere_μB": 2.04}, "structure": {"cell": {"a": 5.839}, "sites": [["Cr", "4a", 0, 0, 0], ["Co", "4c", 0.25, 0.25, 0.25], ["Ru", "4d", 0.75, 0.75, 0.75], ["Al", "4b", 0.5, 0.5, 0.5]], "relaxed_in": "r²SCAN", "starting_structure": "a calculated one from the Open Quantum Materials Database"}, "ground_state": {"method": "r²SCAN", "program": "dft", "energy_above_hull_meV_per_atom": 63, "magnetic_order": "antiferromagnetic"}, "notes_on_the_results": {"notes": ["In the calculated order, spins are opposed in 1/4 of the Co–Cr pairs at 2.53 Å. The real crystal's pattern can be another.", "It isn't an altermagnet, since a translation takes one spin's atoms to the other's, which makes the two spins' bands the same at every k-point. None of the orders that were searched is one.", "The remaining notes are on the crystal's structure and ground state.", "In its magnetic order, a distortion shifts atoms by up to 0.02 Å, which is averaged out in the structure that is given.", "Calculated moments can open a gap as narrow as this crystal's in one that is really a metal, as r²SCAN's do in TaSe₂, though a real gap may also be wider."]}}